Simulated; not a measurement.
{"formula": "SrOsO3", "space_group": "C2/m", "property": "relaxed structure and formation energy", "method": {"name": "r²SCAN", "program": "dft", "known_error": "On oxides and halides in our tests, it missed measured formation enthalpies by 0.07 eV per atom and volumes by 1% on average. Its competing phases and elements may have used any of our builds. Put on one zero, their energies agreed within 0.13 meV per atom in nine of ten, but about one magnetic run in fifty ended in another state."}, "notes": ["A learned potential took the relaxation's first steps, and DFT finished it. No distortion of lower symmetry was looked for, except any that an order of spins or orbitals brings, so the crystal may be unstable against one.", "The values with spin–orbit coupling rest on a further run, with no atom moved and the spins started along c. All the others leave it out.", "The hull is built from a list of measured and predicted phases of these elements, in the same method. Most of those were relaxed by a learned potential and then loosely by DFT, which in a few left the potential's cell as it was.", "In our tests the cohesive energies of 22 transition metals missed by 0.4 eV per atom on average, and a compound carries its elements' errors in proportion.", "A label such as O1 counts that element's sites, in the structure's order.", "The formation energy is relative to fcc Sr (ferromagnetic in r²SCAN, unlike the real metal; the moments lower that metal by about 8 meV per Sr atom), hcp Os and O₂ molecules.", "Its gap is called direct or indirect in the zone of the magnetic cell, which is twice as large as the crystal's primitive cell and folds its bands.", "The magnetic orders were compared without spin–orbit coupling, which is strong on Os, and can change which is lowest.", "r²SCAN can choose the wrong magnetic order, or give one to a crystal that really has none."], "caution": "Some of these results are doubtful; see the notes after them.", "structure": {"cell": {"a": 12.936, "b": 5.755, "c": 4.235, "beta": 103.35}, "sites": [["Sr", "4i", 0.1635, 0, 0.2053], ["Os", "4i", 0.4369, 0, 0.2723], ["O", "4g", 0, 0.2832, 0], ["O", "8j", 0.1603, 0.2683, 0.6931]], "relaxed_in": "r²SCAN", "before_relaxation": {"source": "a calculated one from the Alexandria database", "space_group": "C2/m", "cell": {"a": 13.066, "b": 5.813, "c": 4.29, "beta": 103.21}, "sites": [["Sr", "4i", 0.1637, 0, 0.205], ["Os", "4i", 0.4366, 0, 0.2728], ["O", "4g", 0, 0.2843, 0], ["O", "8j", 0.1606, 0.2675, 0.6927]]}}, "values": {"formation_energy_eV_per_atom": -2.004, "energy_above_hull_meV_per_atom": 2, "cohesive_energy_eV_per_atom": 5.69, "band_gap_eV": 1.03, "gap_is_direct": false, "least_direct_gap_eV": 1.13, "density_g_per_cm3": 7.06, "volume_Å3_per_atom": 15.34, "magnetic_order": "antiferromagnetic", "kind_of_order_is_decided_in_this_method": true, "net_moment_μB_per_formula_unit": 0.0, "formation_energy_with_spin_orbit_eV_per_atom": -2.004, "band_gap_with_spin_orbit_eV": 0.98, "dimensions_of_bonding": 3, "is_polar": false, "nearest_neighbours_Å": {"Os–O": 1.86, "Sr–O": 2.59}, "neighbours": {"Sr": "8 O (4 at 2.59, 2 at 2.65 and 2 at 2.66 Å) [SrO₈ cube]", "Os": "4 O (2 at 1.86 and 2 at 2.00 Å) and 1 Os at 2.22 Å [OsO₄, all to one side, with angles of 77, 88, 91 and 150°]", "O1": "2 Os at 2.00 Å (103° apart) and 2 Sr at 2.65 Å", "O2": "1 Os at 1.86 Å and 3 Sr (2 at 2.59 and 1 at 2.66 Å)"}, "shortest_distances_of_other_pairs_Å": {"Sr–Os": 3.48}, "lowest_mixture_of_other_formulas": [{"formula": "Sr2Os2O7", "space_group": "Imma", "share_of_atoms": 0.55, "formation_energy_eV_per_atom": -1.987, "structure_is_by_analogy": true}, {"formula": "Sr2OsO5", "space_group": "C2/m", "share_of_atoms": 0.4, "formation_energy_eV_per_atom": -2.281, "structure_is_from": "our own calculations"}, {"formula": "Os", "share_of_atoms": 0.05}], "energy_above_that_mixture_meV_per_atom": 2}, "notes_on_the_results": {"notes": ["Through its 8 O, Sr shares edges with 7 Sr and 3 Os, and corners with 4 Os. Through its 4 O, Os shares edges with 3 Sr and 1 Os, and corners with 4 Sr.", "Learned potentials relaxed some other structures of this formula and put them higher, and DFT didn't calculate them. The nearest are in space groups Pnma, I4/mcm and Pm-3m, and are estimated to lie about 70, 75 and 105 meV per atom higher.", "The relaxed crystal is itself among the listed phases, one from Alexandria.", "Without a U, the gap in r²SCAN of a compound with moments on an open d shell can be several times too narrow."]}, "run_times": {"relaxation_and_ground_state": ["The learned potential PET-MAD, first guess at the structure, which DFT may not use (10 atoms): 9 s on 4 vCPUs (Intel Xeon).", "r²SCAN single point, 5 runs (10 atoms): from 13 s (64 k-points, spin-polarised) to 34 s (135 k-points, spin-polarised, light settings) on 4 vCPUs (Intel Xeon), summing to 2.0 min.", "r²SCAN single point, 13 runs (spin-polarised): from 6 s (20 atoms, 64 k-points, light settings) to 29 s (20 atoms, 140 k-points) on 16 vCPUs, summing to 2.7 min.", "r²SCAN relaxation, 4 runs: from 8 s (10 atoms, 243 k-points, 2 steps) to 16 s (10 atoms, 135 k-points, spin-polarised, 8 steps) on 16 vCPUs (Intel Xeon), summing to 47 s.", "r²SCAN single point with band energies, 4 runs (20 atoms, spin-polarised): from 11 s (24 k-points, bands at 15 k-points) to 45 s (140 k-points, bands at 141 k-points) on 16 vCPUs (Intel Xeon), summing to 2.2 min.", "r²SCAN+SOC single point with band energies (20 atoms, 24 k-points, bands at 15 k-points): 27 s on 16 vCPUs (AMD EPYC).", "Together these used 1.8 vCPU-hours."]}}